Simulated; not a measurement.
{"formula": "CaYCuTe2Se", "space_group": "Cmcm", "property": "spin–orbit splittings at the band edges", "method": {"name": "r²SCAN with spin–orbit coupling", "program": "dft", "known_error": "In our tests on 11 semiconductors with no atom heavier than tellurium, r²SCAN's split-off energies were typically 5% under the measured ones (in Carrier and Wei, arXiv:cond-mat/0403409), while its gaps are usually too narrow, and its spin splittings have had only one test against measurement (Sakano et al., arXiv:1205.3005)."}, "notes": ["The bands, and so the gap, were made self-consistent with spin–orbit coupling, with no atom moved.", "The crystal has an inversion, which with time reversal keeps every level twofold, so no band's spins are split.", "Coordinates of k are in the reciprocal axes of the conventional cell.", "The remaining notes are on the crystal's structure and ground state.", "r²SCAN+rVV10 puts Cu's and Ag's filled d levels too high, so such a compound's gap is typically 0.6 to 1.1 eV too narrow, and can close.", "With spin–orbit coupling a gap in r²SCAN+rVV10 is usually too narrow, so it needn't be nearer the real one than the gap without."], "caution": "Some of these results are doubtful; see the notes after them.", "structure": {"cell": {"a": 4.175, "b": 13.958, "c": 10.667}, "sites": [["Ca", "4c", 0, 0.2668, 0.25], ["Y", "4a", 0, 0, 0], ["Cu", "4c", 0, 0.5219, 0.25], ["Te", "8f", 0, 0.3513, 0.5694], ["Se", "4c", 0, 0.9219, 0.25]], "relaxed_in": "r²SCAN+rVV10", "starting_structure": "a calculated one from the Open Quantum Materials Database"}, "values": {"r²SCAN_gap_without_the_coupling_eV": 0.81, "r²SCAN_gap_with_the_coupling_eV": 0.68, "valence_top_at": "Γ", "conduction_bottom_at": "zone-boundary point k = (0, 1, 0)", "valence_spin_splitting_meV": 0, "valence_spin_splitting_coefficient_α_eV_Å": 0, "conduction_spin_splitting_meV": 0, "conduction_spin_splitting_coefficient_α_eV_Å": 0}, "ground_state": {"method": "r²SCAN+rVV10", "program": "dft", "energy_above_hull_meV_per_atom": 36, "magnetic_order": "none"}, "notes_on_the_results": {"notes": ["Without the coupling, the valence edge at Γ has three levels within 261 meV. With it, the second pair of levels there lies 143 meV lower than the first, and the third 432 meV lower. The closest fit to one threefold level has a split-off energy of 304 meV. That doesn't count as a value, since without the coupling another level lies only 90 meV beyond them, and may be among those pairs.", "Without the coupling, the conduction edge isn't a threefold level that lies clear of the other bands, so it gets no split-off energy."]}, "run_times": {"this_property": ["r²SCAN single point, 2 runs (12 atoms): 14 s (48 k-points) and 23 s (144 k-points) on 4 vCPUs (AMD EPYC).", "r²SCAN single point with band energies (12 atoms, 96 k-points, bands at 99 k-points): 18 s on 16 vCPUs (AMD EPYC).", "r²SCAN single point with band energies (12 atoms, 96 k-points, bands at 8 k-points): 20 s on 4 vCPUs (AMD EPYC).", "r²SCAN+SOC single point with band energies (12 atoms, 81 k-points, with a search for the band edges over many further k-points): 23 s on 16 vCPUs (AMD EPYC).", "Together these used 15 vCPU-minutes."]}}